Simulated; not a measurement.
{"formula": "HgH2SCl2", "space_group": "Cmc2_1", "property": "relaxed structure and formation energy", "method": {"name": "r²SCAN+rVV10", "program": "dft", "known_error": "On molecular and organic crystals with hydrogen in our tests, none with a Hubbard U, it put 14 formation energies 0.1 eV per atom below their measured enthalpies, and made volumes 5% too small, on average. Its competing phases and elements may have used any of our builds. Put on one zero, their energies agreed within 0.13 meV per atom in nine of ten, but about one magnetic run in fifty ended in another state."}, "notes": ["The values with spin–orbit coupling rest on a further run, with no atom moved. All the others leave it out.", "The hull is built from a list of measured and predicted phases of these elements, in the same method. Most of those were relaxed by a learned potential and then loosely by DFT, which in a few left the potential's cell as it was.", "The formation energy leaves out zero-point energy, which matters with so much hydrogen.", "Our list of phases has no other structure of this formula, so none was compared.", "The gap in r²SCAN+rVV10 is typically 20 to 30% too narrow, by our tests."], "values": {"formation_energy_eV_per_atom": -0.505, "energy_above_hull_meV_per_atom": 28, "cohesive_energy_eV_per_atom": 2.36, "band_gap_eV": 2.77, "gap_is_direct": false, "least_direct_gap_eV": 2.99, "density_g_per_cm3": 4.5, "volume_Å3_per_atom": 18.81, "magnetic_order": "none", "formation_energy_with_spin_orbit_eV_per_atom": -0.502, "band_gap_with_spin_orbit_eV": 2.76, "least_direct_gap_with_spin_orbit_eV": 2.94, "dimensions_of_bonding": 1, "is_polar": true, "nearest_neighbours_Å": {"H–S": 1.36, "H–Cl": 2.33, "Hg–S": 2.5}, "neighbours": {"Hg": "1 S at 2.50 Å and 4 Cl (2 at 2.56 and 2 at 2.85 Å)", "H": "1 S at 1.36 Å, facing 1 Cl at 2.33 Å (S–H···Cl 152°)", "S": "2 H at 1.36 Å (93° apart) and 1 Hg at 2.50 Å", "Cl": "1 H at 2.33 Å (bonded to another atom) and 2 Hg at 2.56 and 2.85 Å (Hg–Cl–Hg 89°)"}, "shortest_distances_of_other_pairs_Å": {"Hg–Hg": 3.81}, "lowest_mixture_of_other_formulas": [{"formula": "Hg3S2Cl2", "space_group": "I2_13", "share_of_atoms": 0.389, "formation_energy_eV_per_atom": -0.562, "structure_is_from": "the Materials Project"}, {"formula": "HCl", "space_group": "Cmc2_1", "share_of_atoms": 0.333, "formation_energy_eV_per_atom": -0.632, "structure_is_from": "the Materials Project"}, {"formula": "(H2S)(HCl)", "space_group": "Cm", "share_of_atoms": 0.278, "formation_energy_eV_per_atom": -0.372, "structure_is_from": "our own calculations"}], "energy_above_that_mixture_meV_per_atom": 28}, "structure": {"cell": {"a": 10.052, "b": 7.143, "c": 6.286}, "sites": [["Hg", "4a", 0, 0.1508, 0], ["H", "8b", 0.098, 0.298, 0.4187], ["S", "4a", 0, 0.3801, 0.3014], ["Cl", "8b", 0.171, 0.1133, 0.7004]], "relaxed_in": "r²SCAN+rVV10", "before_relaxation": {"source": "a calculated one from the Alexandria database", "space_group": "Cmc2_1", "cell": {"a": 10.454, "b": 8.511, "c": 6.31}, "sites": [["Hg", "4a", 0, 0.1231, 0], ["H", "8b", 0.0935, 0.263, 0.4108], ["S", "4a", 0, 0.3322, 0.2906], ["Cl", "8b", 0.1667, 0.1019, 0.6969]]}}, "notes_on_the_results": {"notes": ["DFT reaches this structure both by itself and after a learned potential has taken the relaxation's first steps. No distortion of lower symmetry was looked for, except any that an order of spins or orbitals brings, so the crystal may be unstable against one.", "Through its 1 S and 4 Cl, Hg shares edges with 2 Hg.", "The strongest bonds, judged by their lengths, form chains, and the shortest contact between those is H–Cl at 2.77 Å. Between atoms other than H it is S–Cl at 3.37 Å.", "The formation energy is relative to solid Hg, H₂ molecules, orthorhombic S₈ and Cl₂ molecules.", "No moments survive from a start with parallel spins.", "The band gap is indirect, from the zone-boundary point k = (1, 0, 0) to Γ. The least direct gap lies at Γ. Here k is in the reciprocal axes of the conventional cell."]}, "run_times": {"relaxation_and_ground_state": ["The learned potential PET-MAD, first guess at the structure, which DFT may not use (12 atoms): 11 s on 4 vCPUs (Intel Xeon).", "r²SCAN+rVV10 single point, 3 runs (12 atoms): from 10 s (32 k-points) to 23 s (36 k-points, spin-polarised) on 4 vCPUs (Intel Xeon), summing to 54 s.", "r²SCAN+rVV10 relaxation, 4 runs (12 atoms): from 10 s (48 k-points, 2 steps) to 30 s (36 k-points, 10 steps) on 4 vCPUs (Intel Xeon), summing to 77 s.", "r²SCAN+rVV10 relaxation (12 atoms, 180 k-points, 2 steps): 12 s on 16 vCPUs (Intel Xeon).", "r²SCAN+rVV10 single point with band energies (12 atoms, 48 k-points, bands at 70 k-points): 11 s on 16 vCPUs (Intel Xeon).", "r²SCAN+rVV10 single point with band energies (12 atoms, 48 k-points, bands at 8 k-points): 12 s on 4 vCPUs (Intel Xeon).", "r²SCAN+rVV10+SOC single point with band energies (12 atoms, 32 k-points, bands at 12 k-points): 16 s on 16 vCPUs (Intel Xeon).", "Together these used 21 vCPU-minutes."]}}